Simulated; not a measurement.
{"material": "amorphous SiO₂/largely crystalline HfO₂ with an oxide layer of La, at 10.9×10¹⁴ cations/cm²", "family": "thinner and thicker dipole layers between amorphous silica and largely crystalline hafnia", "design": {"dopant": "La", "codopant": null, "share": 50, "cations": 12}, "added_cations_1e14_per_cm2": {"La": 10.88}, "method": "Learned potentials made this structure. NEP89 quenched the two films, and PET-MAD relaxed them, and then, with every mass set to 25 u, melted the middle of the stack at 5000 K, held it at 3200 K for 4.5 ps, cooled it to 1400 K in 9 ps and then to 100 K, and relaxed it. r²SCAN at 500 eV (PAW, Γ point, dipole correction) then relaxed it for up to 12 steps, towards 0.12 eV/Å. Atoms tagged 0 stayed where the potentials put them, and those tagged 2 moved as one body. The undoped stacks' and crystalline oxides' values were calculated beforehand in the DFT code, with the same PAW files. A threshold shift is the vacuum step of a blank, which is the same stack with a layer of HfO₂, less this stack's. The blank's layer has as many cations as this one. What HSE06 adds to the blank is taken from a blank with eight. No cell was tested for whether bonds still join the silica to the hafnia.", "check_against_measurements": "At this dose the method failed its check. With La, Al and Y, mean shifts from the blank were 0.37 V off, where predicting no shift gives 0.29, though the three came out in the measured order. From the stack with no layer, which wasn't the check's zero, they were 0.20 V off. The measured values were interpolated or scaled from other doses, and the other elements and quantities are unchecked at this one. Measured with La alone, in other stacks: −55 mV for each 10¹⁴/cm² (Suarez-Segovia et al., IEEE Electron Device Letters), and −0.35 V from a cap of unknown dose (Sato et al., VLSI Symposium 2008).", "limits": "There is no silicon channel, gate metal or fixed charge, and the layer was put at the interface by hand. The potentials have no explicit long-range electrostatics. PET-MAD's energies favour large dipoles more than r²SCAN's do, so it probably exaggerates differences between layers. The slab's free faces can set its gap. The melt's height is fixed by an assumed volume for each oxide, which the added thickness mostly repeats.", "note": "This is one small glass. Its step scatters from glass to glass by 0.6 to 1.2 V, depending on the layer, so only the mean of many is a prediction. A state's shares are as the DFT code divides it among the atoms, and another division would give other shares.", "zero_of_the_shifts": "The blank only adds HfO₂ to HfO₂, which should shift nothing, yet its vacuum step lies 0.41 ± 0.05 V from that of the stack with no layer, for an unknown cause. So the zero of these shifts is unsure by about that much, and those from the blank were mostly more negative than the measured ones.", "threshold_shift_of_all_cells_V": {"mean": -0.911, "standard_error": 0.063, "cells": 128, "mean_from_the_stack_with_no_layer": -0.501}, "r2SCAN": {"vacuum_step_hafnia_less_silica_eV": -0.718, "slab_gap_eV": 4.52, "highest_filled_state_shares": {"Si": 0.01, "O": 0.88, "Hf": 0.01, "La": 0.11}, "lowest_empty_state_shares": {"Si": 0.02, "O": 0.44, "Hf": 0.28, "La": 0.26}, "threshold_shift_V": -1.358, "largest_force_left_eV_per_angstrom": 0.119, "dopants": {"La": {"effective_coordination_number": 5.27, "oxygen_bond_angstrom": 2.412, "share_of_its_oxygens_on_Si": 0.62, "share_of_its_oxygens_on_Hf": 0.31}}, "Si_O_Si_bridges": 37, "oxygens_on_one_Si": 22, "O_O_bonds": 0}, "structure_from_the_learned_potentials": {"cell_angstrom": [10.5, 10.5, 31.0], "elements": "Si Si Si O O Si O Si O O O O O Si O Si O Si O O O Si O O Si O O O O O Si Si Si O Si Si O Si O O O O Si O Si O O O O O Si Si O O O Si Si O O O Si O O Si O O O O O O O O Hf O O O Hf O O O O O O O O O O O Hf Hf O O O O Hf O Hf Hf Hf Hf Hf O O O O Hf O Hf O Hf Hf O O O O Hf O O Hf O Hf Hf Hf O O Hf Hf O Hf Hf O O O O Hf O O O O O O O O O La O La O La O O O O La O La O O O La O La O O La O La La O O O O La La", "tags": "100000100111101010100010000011111100110000011010001111111110111101101000122212212212222111111221112121211212122211211122211221112212212111221221111111111111111111111111111111", "positions_angstrom": [[7.541, 8.324, 14.159], [4.351, 6.326, 8.855], [2.448, 8.462, 8.006], [2.838, 4.144, 6.166], [7.627, 9.33, 5.308], [5.653, 1.527, 7.755], [5.011, 0.851, 9.109], [7.677, 0.293, 6.003], [6.146, 0.677, 6.436], [0.036, 5.346, 14.124], [7.967, 4.681, 11.793], [2.4, 5.262, 12.302], [2.129, 1.407, 16.235], [7.079, 5.138, 6.108], [0.087, 2.615, 12.036], [1.261, 4.443, 6.416], [3.992, 6.3, 10.426], [0.442, 7.311, 6.357], [9.666, 6.648, 11.883], [1.574, 8.473, 6.623], [0.241, 3.421, 5.615], [9.214, 2.897, 5.931], [3.934, 9.853, 16.207], [8.537, 1.519, 5.272], [8.112, 7.9, 5.938], [5.745, 7.101, 8.697], [7.882, 7.853, 7.559], [10.353, 6.924, 7.808], [9.696, 5.032, 9.755], [1.366, 9.488, 16.852], [1.743, 9.128, 10.893], [10.19, 9.429, 13.206], [8.763, 5.726, 10.905], [1.502, 5.96, 9.945], [7.291, 6.694, 8.548], [4.309, 4.074, 6.844], [10.098, 2.819, 15.857], [2.631, 0.024, 16.935], [3.362, 9.729, 8.354], [4.557, 2.524, 7.157], [8.149, 4.062, 5.547], [8.451, 0.153, 7.42], [8.473, 1.536, 8.289], [0.245, 7.962, 13.802], [3.44, 0.469, 9.395], [7.405, 5.312, 7.7], [1.457, 8.566, 9.372], [3.285, 7.091, 7.92], [7.002, 2.208, 8.359], [9.685, 7.836, 5.504], [9.844, 6.609, 13.487], [8.531, 2.778, 15.453], [7.862, 6.737, 10.038], [2.282, 7.834, 11.749], [8.257, 2.352, 13.932], [3.986, 4.153, 15.837], [4.646, 2.395, 13.226], [8.985, 1.335, 9.783], [2.397, 4.063, 15.539], [4.376, 4.826, 8.279], [2.544, 6.346, 11.161], [10.474, 0.076, 14.264], [7.787, 1.728, 16.473], [0.35, 5.707, 8.829], [0.984, 4.418, 8.036], [2.934, 10.24, 10.811], [0.438, 9.64, 11.752], [9.368, 2.627, 7.529], [0.221, 9.784, 20.103], [7.318, 6.586, 5.374], [1.026, 5.926, 5.778], [5.529, 4.662, 5.919], [1.428, 9.895, 21.662], [3.974, 6.38, 23.906], [6.462, 1.134, 25.665], [3.975, 9.88, 23.907], [6.794, 2.824, 21.627], [6.504, 6.381, 23.708], [1.257, 6.376, 23.729], [5.354, 4.621, 22.103], [6.461, 4.632, 25.662], [3.662, 1.127, 25.726], [5.404, 1.453, 18.002], [8.902, 8.128, 25.728], [1.216, 4.627, 25.685], [6.462, 8.137, 25.658], [9.231, 2.874, 23.913], [7.928, 1.111, 21.821], [6.694, 9.95, 21.538], [4.325, 7.926, 20.238], [5.366, 8.063, 22.045], [0.119, 4.746, 22.042], [5.479, 6.228, 20.087], [6.504, 9.888, 23.704], [2.513, 6.378, 25.308], [0.118, 8.072, 22.069], [1.481, 6.328, 21.619], [9.387, 4.64, 20.352], [10.349, 1.125, 24.208], [9.402, 1.11, 20.292], [7.754, 9.879, 25.293], [2.899, 6.199, 20.038], [1.258, 9.879, 23.727], [9.995, 1.239, 18.326], [3.949, 7.939, 18.273], [2.513, 2.876, 25.308], [2.599, 8.31, 21.24], [10.346, 4.625, 24.211], [7.841, 8.18, 21.742], [7.754, 6.378, 25.295], [2.513, 9.878, 25.309], [9.231, 9.876, 23.911], [9.579, 4.426, 18.3], [2.654, 4.534, 21.921], [6.506, 2.877, 23.705], [1.67, 2.735, 21.589], [9.558, 8.172, 18.138], [0.27, 2.918, 20.191], [7.754, 2.875, 25.294], [3.662, 8.128, 25.724], [5.093, 4.63, 24.189], [4.096, 4.607, 20.495], [6.838, 6.353, 21.612], [1.258, 2.872, 23.726], [3.977, 2.879, 23.909], [9.28, 8.17, 20.269], [4.314, 1.233, 19.685], [4.48, 4.13, 17.347], [5.092, 8.132, 24.187], [5.094, 1.13, 24.188], [2.949, 3.0, 19.835], [1.217, 8.129, 25.685], [8.9, 4.625, 25.726], [8.163, 2.85, 19.982], [10.347, 8.128, 24.21], [7.896, 4.591, 21.823], [0.151, 1.126, 22.044], [0.244, 6.444, 20.034], [1.218, 1.129, 25.685], [8.904, 1.124, 25.727], [8.14, 9.951, 19.943], [9.232, 6.377, 23.916], [3.66, 4.629, 25.723], [5.39, 1.193, 21.919], [1.751, 3.209, 10.774], [7.401, 9.143, 15.564], [6.494, 5.048, 13.775], [8.232, 6.35, 20.034], [6.716, 3.48, 17.989], [4.44, 5.622, 15.159], [6.146, 7.61, 13.843], [5.186, 9.826, 20.089], [1.119, 6.422, 16.621], [5.744, 0.681, 15.709], [2.873, 0.385, 18.523], [2.121, 6.288, 14.627], [8.459, 6.886, 14.335], [5.653, 3.384, 12.432], [3.1, 2.45, 12.744], [5.363, 7.503, 16.566], [6.888, 6.201, 17.227], [1.035, 2.956, 17.874], [2.515, 1.749, 9.257], [8.535, 9.166, 13.115], [1.116, 2.262, 14.164], [2.673, 0.946, 21.334], [1.563, 7.706, 18.357], [9.142, 6.107, 16.884], [7.772, 4.211, 15.682], [5.276, 0.952, 13.482], [5.505, 3.094, 20.035], [4.797, 3.051, 14.867], [8.224, 2.261, 11.678], [9.588, 10.196, 16.809]]}, "structure_after_r2SCAN": {"cell_angstrom": [10.5, 10.5, 31.0], "elements": "Si Si Si O O Si O Si O O O O O Si O Si O Si O O O Si O O Si O O O O O Si Si Si O Si Si O Si O O O O Si O Si O O O O O Si Si O O O Si Si O O O Si O O Si O O O O O O O O Hf O O O Hf O O O O O O O O O O O Hf Hf O O O O Hf O Hf Hf Hf Hf Hf O O O O Hf O Hf O Hf Hf O O O O Hf O O Hf O Hf Hf Hf O O Hf Hf O Hf Hf O O O O Hf O O O O O O O O O La O La O La O O O O La O La O O O La O La O O La O La La O O O O La La", "tags": "100000100111101010100010000011111100110000011010001111111110111101101000122212212212222111111221112121211212122211211122211221112212212111221221111111111111111111111111111111", "positions_angstrom": [[7.639, 8.128, 14.075], [4.351, 6.326, 8.855], [2.448, 8.462, 8.006], [2.838, 4.144, 6.166], [7.627, 9.33, 5.308], [5.653, 1.527, 7.755], [5.011, 0.847, 9.1], [7.677, 0.293, 6.003], [6.146, 0.677, 6.436], [0.118, 5.213, 14.127], [8.05, 4.647, 11.822], [2.421, 5.283, 12.287], [2.408, 1.08, 16.084], [7.079, 5.138, 6.108], [0.224, 2.548, 12.038], [1.261, 4.443, 6.416], [3.994, 6.291, 10.418], [0.442, 7.311, 6.357], [9.798, 6.55, 11.816], [1.574, 8.473, 6.623], [0.241, 3.421, 5.615], [9.214, 2.897, 5.931], [4.155, 9.494, 16.033], [8.537, 1.519, 5.272], [8.112, 7.9, 5.938], [5.745, 7.101, 8.697], [7.882, 7.853, 7.559], [10.353, 6.924, 7.808], [9.692, 4.984, 9.71], [1.572, 9.131, 16.627], [1.752, 9.132, 10.858], [10.258, 9.267, 13.173], [8.796, 5.681, 10.885], [1.498, 5.972, 9.937], [7.291, 6.694, 8.548], [4.309, 4.074, 6.844], [10.282, 2.485, 15.688], [2.842, -0.34, 16.752], [3.362, 9.729, 8.354], [4.557, 2.524, 7.157], [8.149, 4.062, 5.547], [8.451, 0.153, 7.42], [8.473, 1.536, 8.289], [0.342, 7.807, 13.748], [3.432, 0.488, 9.37], [7.405, 5.312, 7.7], [1.447, 8.568, 9.347], [3.285, 7.091, 7.92], [7.002, 2.208, 8.359], [9.685, 7.836, 5.504], [9.96, 6.453, 13.419], [8.711, 2.352, 15.298], [7.874, 6.696, 10.038], [2.34, 7.864, 11.702], [8.404, 1.692, 13.868], [4.101, 3.948, 15.808], [4.782, 2.299, 13.142], [9.001, 1.3, 9.765], [2.522, 3.796, 15.493], [4.376, 4.826, 8.279], [2.547, 6.366, 11.146], [10.61, -0.159, 14.278], [7.968, 1.411, 16.418], [0.347, 5.702, 8.827], [0.984, 4.418, 8.036], [2.895, 10.287, 10.785], [0.436, 9.588, 11.714], [9.368, 2.627, 7.529], [0.455, 9.363, 19.916], [7.318, 6.586, 5.374], [1.026, 5.926, 5.778], [5.529, 4.662, 5.919], [1.64, 9.521, 21.5], [4.225, 5.992, 23.741], [6.712, 0.746, 25.5], [4.225, 9.492, 23.742], [7.005, 2.44, 21.459], [6.755, 5.992, 23.543], [1.508, 5.988, 23.564], [5.58, 4.244, 21.919], [6.711, 4.244, 25.497], [3.913, 0.738, 25.561], [5.533, 1.13, 17.786], [9.152, 7.74, 25.563], [1.467, 4.239, 25.52], [6.712, 7.749, 25.493], [9.482, 2.485, 23.749], [8.155, 0.736, 21.657], [6.922, 9.58, 21.375], [4.538, 7.55, 20.107], [5.59, 7.677, 21.887], [0.355, 4.356, 21.876], [5.697, 5.857, 19.902], [6.754, 9.499, 23.539], [2.764, 5.989, 25.144], [0.341, 7.691, 21.914], [1.698, 5.944, 21.457], [9.6, 4.259, 20.193], [10.599, 0.737, 24.043], [9.618, 0.746, 20.126], [8.005, 9.49, 25.128], [3.119, 5.841, 19.903], [1.509, 9.49, 23.563], [10.236, 0.867, 18.178], [4.12, 7.626, 18.162], [2.764, 2.488, 25.143], [2.81, 7.947, 21.074], [10.596, 4.237, 24.046], [8.052, 7.798, 21.571], [8.005, 5.99, 25.13], [2.764, 9.489, 25.144], [9.481, 9.488, 23.747], [9.756, 4.047, 18.142], [2.888, 4.142, 21.742], [6.756, 2.488, 23.541], [1.898, 2.355, 21.416], [9.714, 7.789, 17.972], [0.478, 2.551, 20.039], [8.004, 2.486, 25.13], [3.912, 7.739, 25.56], [5.343, 4.242, 24.024], [4.308, 4.225, 20.296], [7.049, 5.96, 21.44], [1.509, 2.484, 23.561], [4.227, 2.491, 23.745], [9.475, 7.78, 20.108], [4.51, 0.846, 19.482], [4.608, 3.855, 17.313], [5.342, 7.743, 24.022], [5.344, 0.742, 24.023], [3.147, 2.607, 19.659], [1.468, 7.741, 25.521], [9.151, 4.236, 25.561], [8.372, 2.469, 19.818], [10.598, 7.74, 24.046], [8.123, 4.204, 21.662], [0.375, 0.736, 21.87], [0.448, 6.073, 19.887], [1.468, 0.741, 25.52], [9.154, 0.736, 25.562], [8.362, 9.582, 19.778], [9.482, 5.989, 23.751], [3.911, 4.241, 25.558], [5.628, 0.804, 21.791], [1.807, 3.236, 10.743], [7.526, 8.903, 15.505], [6.583, 4.935, 13.832], [8.428, 5.961, 19.868], [6.908, 3.168, 17.816], [4.512, 5.453, 15.177], [6.231, 7.45, 13.755], [5.419, 9.458, 19.923], [1.299, 6.088, 16.621], [5.899, 0.439, 15.503], [3.062, -0.04, 18.362], [2.24, 6.13, 14.626], [8.554, 6.705, 14.24], [5.883, 3.22, 12.397], [3.259, 2.479, 12.613], [5.601, 7.297, 16.518], [7.063, 5.753, 16.873], [1.241, 2.616, 17.71], [2.529, 1.775, 9.188], [8.617, 8.995, 13.057], [1.352, 1.937, 14.065], [2.891, 0.557, 21.159], [1.744, 7.475, 18.297], [9.384, 5.709, 16.676], [7.98, 3.81, 15.4], [5.246, 0.789, 13.354], [5.711, 2.692, 19.868], [4.949, 2.918, 14.788], [8.329, 2.221, 11.69], [9.736, 9.828, 16.689]]}, "run_times": ["melt and quench of 2 cells with the learned potential PET-MAD, 64 runs (174 atoms): 2,395 to 6,739 s each on 4 vCPUs (AMD EPYC, Intel Xeon).", "r²SCAN relaxation, 128 runs (174 atoms): 139 to 1,175 s each on 16 vCPUs (AMD EPYC, Intel Xeon).", "HSE06 single point, 4 runs (174 atoms): 492 to 1,382 s each on 16 vCPUs (AMD EPYC, Intel Xeon)."]}